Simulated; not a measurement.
{"formula": "TlGaTe2", "space_group": "I4/mcm", "property": "relaxed structure and ground state", "method": {"name": "rev-vdW-DF2", "program": "VASP 6.6.1", "in_general": "The crystal is relaxed with density functional theory in VASP, a plane-wave PAW code, using rev-vdW-DF2, a nonlocal van der Waals functional, with spin. DFT starts from a learned potential's guess (PET-MAD or PET-OMat) where that lies near the starting structure, and from the starting structure too where the guess goes far. A few collinear magnetic orders are tried wherever a moment survives, and the relaxation keeps the starting symmetry unless such an order lowers it. All this is at 0 K, for perfectly ordered crystals, without zero-point energy, spin–orbit coupling or a Hubbard U. VASP gives the energies, forces and stresses, and our own optimiser moves the atoms and the cell, with the stress corrected for the finite cutoff.", "as_run": ["These runs have the PAW file Te_sv_GW, which has Te's 4s, 4p and 4d shells in the valence, though most of our runs in VASP freeze those."], "caveats": ["Spin–orbit coupling, which is left out, may narrow or close this gap. In our tests on 202 insulators with thallium, pooled over methods from PBE and r²SCAN to hybrids and G₀W₀, it took 0.15 eV off the gap in the median, and up to 1.0."]}, "values": {"volume_Å3_per_atom": 31.11, "density_g_per_cm3": 7.06, "formation_energy_eV_per_atom": -0.36, "band_gap_eV": 0.31, "least_direct_gap_eV": 0.47, "magnetic_order": "none"}, "structure": {"cell": {"a": 8.497, "c": 6.894}, "sites": [["Tl", "4a", 0, 0, 0.25], ["Ga", "4b", 0, 0.5, 0.25], ["Te", "8h", 0.171, 0.671, 0]], "relaxed_in": "rev-vdW-DF2", "starting_structure": "a measured one from the Crystallography Open Database", "before_relaxation": {"space_group": "I4/mcm", "cell": {"a": 8.429, "c": 6.865}, "sites": [["Tl", "4a", 0, 0, 0.25], ["Ga", "4b", 0, 0.5, 0.25], ["Te", "8h", 0.17, 0.67, 0]]}}, "measured": ["Measured at an unlisted temperature: a = 8.429 Å and c = 6.865 Å (Müller et al., Zeitschrift für anorganische und allgemeine Chemie 398, 207, 1973; COD 1527851). The relaxed volume is 2.0% larger. In the measured cell, the relaxed fractional coordinates put every atom within 0.02 Å of its measured place."], "notes_on_the_results": {"notes": ["Relaxed TlGaTe₂: space group I4/mcm, 8 atoms in the primitive cell, 31.11 Å³ per atom, 7.06 g/cm³", "Neighbours: Tl has 2 Tl at 3.45 Å and 8 Te at 3.59 Å. Ga has 4 Te at 2.68 Å [GaTe₄ tetrahedron, angles 100 to 114°]. Te has 2 Ga at 2.68 Å (80° apart) and 4 Tl at 3.59 Å. The shortest Ga–Ga distance is 3.45 Å.", "Formation energy: −0.360 eV per atom, from hcp Tl (space group P6_3/mmc), α-Ga (space group Cmce) and trigonal Te (space group P3_121).", "Magnetism: no moments survive from a start with parallel spins.", "Band gap (rev-vdW-DF2): 0.31 eV, indirect, from the zone-boundary point k = (1, 0, 0) to a point near k = (0.5, 0.5, 0.26). The least direct gap is 0.47 eV, at a point near k = (1, 0, 0.14). Spin–orbit coupling, which is left out, may narrow or close this gap. In our tests on 202 insulators with thallium, pooled over methods from PBE and r²SCAN to hybrids and G₀W₀, it took 0.15 eV off the gap in the median, and up to 1.0. Here k is in the reciprocal axes of the conventional cell.", "These runs have the PAW file Te_sv_GW, which has Te's 4s, 4p and 4d shells in the valence, though most of our runs in VASP freeze those."]}, "run_times": {"this_calculation": ["VASP, rev-vdW-DF2 single point (8 atoms, 3×3×3 k-mesh, spin-polarised, light settings): 92 s on 16 vCPUs (AMD EPYC).", "The learned potential PET-OMat, finite-difference Hessian to precondition DFT's relaxation, 3 runs (8 atoms): 9 to 13 s each on 4 vCPUs (AMD EPYC), summing to 34 s.", "VASP, rev-vdW-DF2 relaxation, 3 runs (8 atoms): from 3.8 min (45 k-points, 3 steps) to 8.5 min (96 k-points, 3 steps) on 16 vCPUs (AMD EPYC), summing to 17 min.", "VASP, rev-vdW-DF2 single point with band energies (8 atoms, 96 k-points, bands at 94 k-points): 7.4 min on 16 vCPUs (AMD EPYC).", "Together these used 6.9 vCPU-hours."]}}